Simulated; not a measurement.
{"film": "borosilicate glass with four B to 15 Si", "gas": "NH₃", "bond": "Si–O", "reaction": "Si–O + NH₃ → Si–NH₂ + H–O", "method": "Plane-wave PAW DFT in VASP 6.6.1, at Γ, in fixed periodic cells with one molecule and no spin. The learned potential PET-MAD, with D3(BJ), proposed paths from each bond's roomiest sides, chose the bonds that DFT repeats, and chose the optimiser's steps. r²SCAN+rVV10 converged every minimum and saddle on its own forces at 400 eV, and relaxed down both sides of each saddle. Vibrations, and the energies that an outcome or a doubt quotes, are also at those settings. The other energies are single points at those structures, at 600 eV and with harder PAW datasets for most non-metals, in r²SCAN+rVV10, r²SCAN, rev-vdW-DF2 and PBE0-D3(BJ), of which the last three may prefer other structures. The top and the products were also tried as a triplet and with opposed spins, in r²SCAN+rVV10.", "cells": "The film is modelled by 5 periodic cells, with no surface, which were chosen from 12 for a low energy and a wide gap. Each was built from chosen groups, with no dangling bond, by Wooten, Winer and Weaire's bond switching on our own rough springs, at a chosen 2.12 g/cm³, so its chemistry is assumed, and a deposited film has more defects. The learned potential PET-MAD-S 1.6 then relaxed each, with or without a brief anneal, and kept whichever of 40 or more local disturbances lowered it, and r²SCAN+rVV10 relaxed it to zero stress. This record uses 3 of them, with their atoms relaxed again in VASP.", "atoms_in_a_cell": {"Si": 30, "B": 8, "O": 72}, "check_against_measurements": "These reactions missed our check against the literature, which is thin, and covers only H₂O and H₂ at Si–O, Ge–O, Si–Si and Si–N. With zero-point energies, r²SCAN+rVV10's lowest energies of reaction were 0.5 to 1.6 eV under four measured enthalpies, in silica, a sodium silicate and amorphous silicon, with one sign right. That mean error of 1.1 eV, or 530% of their size, misses both our first mark of 35% and the looser 0.3 eV that replaced it. Looking afterwards, we found each measured value between our lowest and typical ones, so these quickly made cells' most strained bonds are probably weaker than those that such measurements see. Only two of three measured orders were right, as H₂ came out harder to free from silicon than from its nitride. Two barriers met their mark of 25% on average, which says little: H₂'s release from silicon was 36% too high, and SiO₂'s typical barrier for H₂O matched a value that a model only extrapolates from the growth of cracks.", "known_errors": "In 14 such reactions of small molecules, all four functionals put the top too low against CCSD(T), by 0.16 to 0.23 eV on average (12 to 18%). So their agreement doesn't bound the error, and a rate may be 10³ to 10⁴ times too high at 25 °C, though tunnelling would raise the true one. Their energies of reaction were 0.03 to 0.05 eV off (4 to 8%). At 26 bonds in films, none of them a sulphide or selenide, our second DFT code agreed in r²SCAN+rVV10 to about 0.01 eV (1 to 2%). So did a 2×2×2 mesh, but for In₂O₃ and silicon's Si–Si, where it was 0.05 to 0.08 eV higher (3 to 13%). The search can miss the molecule's lowest pose near a bond, which leaves a barrier too low. The rest is by the learned potential. In a cell twice as wide, tops moved by 0.05 eV on average (3%) and products by 0.08 eV (13%), mostly down. The choice of random bonds leaves a typical value unsure by about 0.2 eV (11% of a top, and 27% of an energy of reaction), and a lowest value depends on these cells' few most strained bonds. In eight cases of silicon's compounds with no metal, a search with twice the effort moved no lowest or median top or energy of reaction by over 0.07 eV (7% of their mean size).", "definitions": "The molecule H–Y splits across one of the film's bonds M–X, to give M–Y and X–H. Here M is Si, X is O, and Y is the molecule's N. Energies over the free gas include the strain of making room in a cell of fixed volume, which a surface would spare, and which can outweigh the bonds' own energies in a dense film or for a large molecule. The molecule reacts alone, inside the film. A second molecule, a surface, a charge or a radical can lower the barrier greatly. Other reactions, as where H goes to an atom that isn't bonded to M, weren't searched, and may be easier or end lower. These products too may lie lower once they have moved further apart. The top is the path's highest saddle, and the barrier counts from the lowest minimum found before it, which is usually the intact molecule near the bond or bound to M. Its way through the film to that minimum isn't included, and may be the slower step. The potential also proposed other forms of the molecule and of the products near the path's two ends, and the ways between those and the path weren't followed. The energy of reaction is that of the products' lowest form found. Where the film relaxed lower once the gas was taken away, energies count from that. Rates are for one bond, by harmonic transition-state theory, with no tunnelling or back reaction. Only the molecule, M, X and X's own H vibrate, none more softly than 60 cm⁻¹. A prefactor goes with the barrier as given, and so holds the zero-point term. The rate at 1 bar is the rate once there times the chance that a molecule is there, in equilibrium with an ideal gas, and free energies have each gas at 1 bar. The film needn't last at these temperatures.", "search": "The cells have 360 such bonds. The potential searched 24 at random, and 24 more whose tops or products were their cell's lowest in a quicker look at the rest. At the random ones it found a saddle at 24. Those counts aren't DFT's.", "summary_eV": {"the lowest top over the free gas": {"r²SCAN+rVV10": 0.27, "r²SCAN": 0.53, "rev-vdW-DF2": 0.35, "PBE0-D3(BJ)": 0.3}, "the barrier at the bond with the lowest top": {"r²SCAN+rVV10": 0.58, "r²SCAN": 0.57, "rev-vdW-DF2": 0.55, "PBE0-D3(BJ)": 0.57}, "the lowest energy of reaction": {"r²SCAN+rVV10": -0.35, "r²SCAN": -0.12, "rev-vdW-DF2": -0.2, "PBE0-D3(BJ)": -0.35}, "a typical top over the free gas": {"r²SCAN+rVV10": 1.51, "r²SCAN": 1.76, "rev-vdW-DF2": 1.44, "PBE0-D3(BJ)": 1.58, "note": "It's over 3 bonds."}, "a typical barrier": {"r²SCAN+rVV10": 2.02, "r²SCAN": 2.06, "rev-vdW-DF2": 1.93, "PBE0-D3(BJ)": 2.07, "note": "It's over 3 bonds."}, "a typical energy of reaction": {"r²SCAN+rVV10": 0.89, "r²SCAN": 1.15, "rev-vdW-DF2": 0.91, "PBE0-D3(BJ)": 0.95, "note": "It's over 3 bonds."}}, "methods_agree_on": {"the sign of the lowest energy of reaction": true, "the sign of a typical energy of reaction": true, "the order of the bonds' tops": true, "the order of their energies of reaction": true}, "bonds": [{"cell": 1, "atoms_M_and_X": [17, 90], "chosen_for": "being typical", "outcome": "The path has one saddle. The barrier counts from another minimum of the molecule's, which lies 0.28 eV under the path's start.", "over_the_free_gas_and_the_bare_film_eV": {"before the top": {"r²SCAN+rVV10": -0.44, "r²SCAN": -0.24, "rev-vdW-DF2": -0.43, "PBE0-D3(BJ)": -0.42}, "top": {"r²SCAN+rVV10": 1.41, "r²SCAN": 1.68, "rev-vdW-DF2": 1.31, "PBE0-D3(BJ)": 1.53}, "products": {"r²SCAN+rVV10": 1.05, "r²SCAN": 1.33, "rev-vdW-DF2": 0.98, "PBE0-D3(BJ)": 1.16}}, "barrier_eV": {"r²SCAN+rVV10": 1.85, "r²SCAN": 1.92, "rev-vdW-DF2": 1.74, "PBE0-D3(BJ)": 1.95}, "r²SCAN+rVV10": {"zero-point_energies_to_add_eV": {"before the top": 0.03, "top": 0.05, "products": 0.09}, "top's_imaginary_wavenumber_with_the_rest_of_the_film_held_per_cm": 180, "bare_film": {"M's_neighbours_Å": "O 1.61, O 1.61, O 1.61, O 1.62", "X's_neighbours_Å": "Si 1.61, Si 1.61", "angles_at_X_from_M_degrees": [148], "distances_Å": {"M–X": 1.61}, "Bader_charges": {"M": 3.28, "X": -1.64}, "gap_at_Γ_eV": {"r²SCAN+rVV10": 6.2, "PBE0-D3(BJ)": 8.24}}, "before the top": {"distances_Å": {"M–X": 1.61, "M–Y": 5.21, "Y–H": 1.02, "X–H": 4.46}, "Bader_charges": {"M": 3.28, "X": -1.64, "Y": -1.17, "H": 0.4}, "Y's_neighbours_Å": "H 1.02, H 1.02, H 1.02", "gap_at_Γ_eV": {"r²SCAN+rVV10": 4.65, "PBE0-D3(BJ)": 6.56}}, "top": {"distances_Å": {"M–X": 2.56, "M–Y": 1.82, "Y–H": 1.12, "X–H": 1.42}, "Bader_charges": {"M": 3.23, "X": -1.53, "Y": -1.53, "H": 0.57}, "gap_at_Γ_eV": {"r²SCAN+rVV10": 5.17, "PBE0-D3(BJ)": 7.11}}, "products": {"distances_Å": {"M–X": 3.02, "M–Y": 1.73, "Y–H": 1.63, "X–H": 1.01}, "Bader_charges": {"M": 3.23, "X": -1.5, "Y": -1.62, "H": 0.65}, "Y's_neighbours_Å": "H 1.02, H 1.02, Si 1.73", "gap_at_Γ_eV": {"r²SCAN+rVV10": 5.54, "PBE0-D3(BJ)": 7.44}}, "atoms_about_M_at_the_top_Å": "Si(M) 0.00 0.00 0.00; O -0.33 1.32 0.85; O -0.75 -0.16 -1.42; O 1.61 0.16 -0.20; N(Y) -0.16 -1.74 0.52; H(H) -1.23 -1.61 0.86; H 0.00 -2.37 -0.26; H 0.41 -2.01 1.32; O(X) -2.12 -0.60 1.29; O 1.32 -1.00 2.79; O 2.59 -2.21 -0.50; Si -2.12 -0.62 2.87; O -0.85 -1.38 3.58; O -2.16 0.86 3.57; O -3.41 -1.50 3.37", "rates": {"25 °C": {"log10_prefactor_per_s": 9.8, "log10_rate_once_there_per_s": -21.4, "log10_rate_at_1_bar_per_s": -21.4, "its_range_over_the_methods": [-24.5, -19.5], "free_energy_of_reaction_eV": 1.6}, "400 °C": {"log10_prefactor_per_s": 9.4, "log10_rate_once_there_per_s": -4.4, "log10_rate_at_1_bar_per_s": -6.4, "its_range_over_the_methods": [-8.5, -5.7], "free_energy_of_reaction_eV": 2.24}, "900 °C": {"log10_prefactor_per_s": 9.2, "log10_rate_once_there_per_s": 1.2, "log10_rate_at_1_bar_per_s": -1.7, "its_range_over_the_methods": [-2.8, -1.2], "free_energy_of_reaction_eV": 3.03}}}}, {"cell": 2, "atoms_M_and_X": [5, 75], "chosen_for": "a low top", "outcome": "The path has 2 saddles. The barrier counts from another minimum of the molecule's, which lies 0.02 eV under the path's start. With the rest of the film held, the reacting atoms have no unstable vibration at the top, so their softest stands in for it, and any rate is rougher. The products' lowest form is 0.25 eV under the path's own end.", "over_the_free_gas_and_the_bare_film_eV": {"before the top": {"r²SCAN+rVV10": -0.26, "r²SCAN": -0.03, "rev-vdW-DF2": -0.14, "PBE0-D3(BJ)": -0.18}, "top": {"r²SCAN+rVV10": 0.67, "r²SCAN": 0.91, "rev-vdW-DF2": 0.68, "PBE0-D3(BJ)": 0.74}, "products": {"r²SCAN+rVV10": 0.27, "r²SCAN": 0.51, "rev-vdW-DF2": 0.26, "PBE0-D3(BJ)": 0.33}}, "barrier_eV": {"r²SCAN+rVV10": 0.94, "r²SCAN": 0.93, "rev-vdW-DF2": 0.83, "PBE0-D3(BJ)": 0.92}, "r²SCAN+rVV10": {"zero-point_energies_to_add_eV": {"before the top": 0.08, "top": 0.06, "products": 0.12}, "each_step's_start,_saddle_and_end_over_the_path's_start,_at_the_search's_settings,_eV": [[0.0, 0.76, 0.42], [0.61, 0.91, 0.71]], "bare_film": {"M's_neighbours_Å": "O 1.60, O 1.61, O 1.62, O 1.62", "X's_neighbours_Å": "B 1.37, Si 1.62", "angles_at_X_from_M_degrees": [126], "distances_Å": {"M–X": 1.62}, "Bader_charges": {"M": 3.27, "X": -1.62}, "gap_at_Γ_eV": {"r²SCAN+rVV10": 6.21, "PBE0-D3(BJ)": 8.25}}, "before the top": {"distances_Å": {"M–X": 1.62, "M–Y": 3.84, "Y–H": 1.02, "X–H": 3.9}, "Bader_charges": {"M": 3.27, "X": -1.62, "Y": -1.18, "H": 0.39}, "Y's_neighbours_Å": "H 1.02, H 1.02, H 1.02", "gap_at_Γ_eV": {"r²SCAN+rVV10": 4.46, "PBE0-D3(BJ)": 6.33}}, "top": {"distances_Å": {"M–X": 3.36, "M–Y": 1.71, "Y–H": 1.53, "X–H": 1.04}, "Bader_charges": {"M": 3.23, "X": -1.48, "Y": -1.62, "H": 0.63}, "gap_at_Γ_eV": {"r²SCAN+rVV10": 5.68, "PBE0-D3(BJ)": 7.66}}, "products": {"distances_Å": {"M–X": 3.39, "M–Y": 1.7, "Y–H": 2.99, "X–H": 0.97}, "Bader_charges": {"M": 3.23, "X": -1.46, "Y": -1.67, "H": 0.66}, "Y's_neighbours_Å": "H 1.02, H 1.02, Si 1.70", "other_bonds_changed": {"made": {"B–O(X)": 1}}, "gap_at_Γ_eV": {"r²SCAN+rVV10": 5.5, "PBE0-D3(BJ)": 7.39}}, "atoms_about_M_at_the_top_Å": "Si(M) 0.00 0.00 0.00; O -0.52 -1.18 -0.96; O 1.61 0.13 -0.08; O -0.51 -0.39 1.49; N(Y) -0.57 1.53 -0.52; H 0.10 2.09 -1.04; H -1.49 1.64 -0.94; H(H) -1.02 2.22 0.77; Si -1.30 -1.15 -2.37; Si -0.51 -1.79 2.31; Si 2.79 0.26 1.00; O(X) -1.31 2.59 1.69; B -0.16 3.09 2.23; O 0.43 2.48 3.31; O -2.84 3.18 -0.46; O 0.49 4.11 1.61; B -3.13 3.27 0.92; O -3.84 2.23 1.49; O -3.09 4.53 1.47", "rates": {"25 °C": {"log10_prefactor_per_s": 11.9, "log10_rate_once_there_per_s": -3.9, "log10_rate_at_1_bar_per_s": -7.6, "its_range_over_the_methods": [-11.6, -7.6], "free_energy_of_reaction_eV": 0.86}, "400 °C": {"log10_prefactor_per_s": 11.4, "log10_rate_once_there_per_s": 4.4, "log10_rate_at_1_bar_per_s": -1.0, "its_range_over_the_methods": [-2.7, -1.0], "free_energy_of_reaction_eV": 1.48}, "900 °C": {"log10_prefactor_per_s": 11.2, "log10_rate_once_there_per_s": 7.1, "log10_rate_at_1_bar_per_s": 1.5, "its_range_over_the_methods": [0.5, 1.5], "free_energy_of_reaction_eV": 2.27}}}, "doubts": ["Some of these results are doubtful; see the notes after them."], "notes_on_the_results": {"doubts": ["The path's stretches weren't all joined by saddles' own descents, so it may have a further hump.", "The path's own end is only 0.20 eV under its top, so the way on to the products' lowest form may pass higher."]}}, {"cell": 2, "atoms_M_and_X": [17, 104], "chosen_for": "being typical", "outcome": "The path has one saddle. The barrier counts from another minimum of the molecule's, which lies 0.44 eV under the path's start. The molecule rests on another atom than M, and the barrier includes its move from there, where it may split more easily.", "over_the_free_gas_and_the_bare_film_eV": {"before the top": {"r²SCAN+rVV10": -0.67, "r²SCAN": -0.46, "rev-vdW-DF2": -0.67, "PBE0-D3(BJ)": -0.68}, "top": {"r²SCAN+rVV10": 1.62, "r²SCAN": 1.82, "rev-vdW-DF2": 1.54, "PBE0-D3(BJ)": 1.63}, "products": {"r²SCAN+rVV10": 0.87, "r²SCAN": 1.08, "rev-vdW-DF2": 0.94, "PBE0-D3(BJ)": 0.87}}, "barrier_eV": {"r²SCAN+rVV10": 2.29, "r²SCAN": 2.28, "rev-vdW-DF2": 2.22, "PBE0-D3(BJ)": 2.3}, "r²SCAN+rVV10": {"zero-point_energies_to_add_eV": {"before the top": 0.16, "top": -0.02, "products": 0.08}, "top's_imaginary_wavenumber_with_the_rest_of_the_film_held_per_cm": 480, "bare_film": {"M's_neighbours_Å": "O 1.61, O 1.61, O 1.62, O 1.62", "X's_neighbours_Å": "Si 1.61, Si 1.62", "angles_at_X_from_M_degrees": [153], "distances_Å": {"M–X": 1.61}, "Bader_charges": {"M": 3.28, "X": -1.63}, "gap_at_Γ_eV": {"r²SCAN+rVV10": 6.21, "PBE0-D3(BJ)": 8.25}}, "before the top": {"distances_Å": {"M–X": 1.61, "M–Y": 4.65, "Y–H": 1.02, "X–H": 4.32}, "Bader_charges": {"M": 3.27, "X": -1.63, "Y": -1.32, "H": 0.46}, "Y's_neighbours_Å": "H 1.02, H 1.02, H 1.02, B 1.71", "other_bonds_changed": {"made": {"B–N(Y)": 1}}, "gap_at_Γ_eV": {"r²SCAN+rVV10": 5.89, "PBE0-D3(BJ)": 7.92}}, "top": {"distances_Å": {"M–X": 2.37, "M–Y": 1.82, "Y–H": 1.25, "X–H": 1.21}, "Bader_charges": {"M": 3.22, "X": -1.51, "Y": -1.52, "H": 0.59}, "gap_at_Γ_eV": {"r²SCAN+rVV10": 5.59, "PBE0-D3(BJ)": 7.51}}, "products": {"distances_Å": {"M–X": 3.17, "M–Y": 1.71, "Y–H": 1.59, "X–H": 1.0}, "Bader_charges": {"M": 3.23, "X": -1.51, "Y": -1.63, "H": 0.65}, "Y's_neighbours_Å": "H 1.02, H 1.02, Si 1.71", "gap_at_Γ_eV": {"r²SCAN+rVV10": 5.62, "PBE0-D3(BJ)": 7.52}}, "atoms_about_M_at_the_top_Å": "Si(M) 0.00 0.00 0.00; O 1.50 0.41 -0.45; O -1.14 1.16 0.07; O -0.47 -0.87 -1.32; N(Y) 0.36 -0.02 1.79; H(H) 0.07 -1.23 1.78; O(X) -0.41 -2.07 1.07; H -0.30 0.53 2.33; H 1.32 0.25 2.02; Si -0.36 -0.51 -2.91; Si -1.07 -3.40 1.64; O -2.50 -3.69 0.94; O 0.90 -2.07 4.26; O -1.22 -3.35 3.28; O -0.17 -4.71 1.31", "rates": {"25 °C": {"log10_prefactor_per_s": 15.5, "log10_rate_once_there_per_s": -23.2, "log10_rate_at_1_bar_per_s": -23.2, "its_range_over_the_methods": [-25.4, -22.0], "free_energy_of_reaction_eV": 1.4}, "400 °C": {"log10_prefactor_per_s": 14.1, "log10_rate_once_there_per_s": -3.1, "log10_rate_at_1_bar_per_s": -7.0, "its_range_over_the_methods": [-8.5, -6.5], "free_energy_of_reaction_eV": 2.01}, "900 °C": {"log10_prefactor_per_s": 13.7, "log10_rate_once_there_per_s": 3.8, "log10_rate_at_1_bar_per_s": -1.7, "its_range_over_the_methods": [-2.6, -1.4], "free_energy_of_reaction_eV": 2.77}}}}, {"cell": 3, "atoms_M_and_X": [15, 105], "chosen_for": "a low top and low products", "outcome": "The path has one saddle.", "over_the_free_gas_and_the_bare_film_eV": {"before the top": {"r²SCAN+rVV10": -0.3, "r²SCAN": -0.04, "rev-vdW-DF2": -0.2, "PBE0-D3(BJ)": -0.27}, "top": {"r²SCAN+rVV10": 0.27, "r²SCAN": 0.53, "rev-vdW-DF2": 0.35, "PBE0-D3(BJ)": 0.3}, "products": {"r²SCAN+rVV10": -0.35, "r²SCAN": -0.12, "rev-vdW-DF2": -0.2, "PBE0-D3(BJ)": -0.35}}, "barrier_eV": {"r²SCAN+rVV10": 0.58, "r²SCAN": 0.57, "rev-vdW-DF2": 0.55, "PBE0-D3(BJ)": 0.57}, "r²SCAN+rVV10": {"zero-point_energies_to_add_eV": {"before the top": 0.14, "top": 0.09, "products": 0.11}, "top's_imaginary_wavenumber_with_the_rest_of_the_film_held_per_cm": 79, "bare_film": {"M's_neighbours_Å": "O 1.62, O 1.62, O 1.62, O 1.63", "X's_neighbours_Å": "B 1.37, Si 1.63", "angles_at_X_from_M_degrees": [137], "distances_Å": {"M–X": 1.63}, "Bader_charges": {"M": 3.27, "X": -1.62}, "gap_at_Γ_eV": {"r²SCAN+rVV10": 6.21, "PBE0-D3(BJ)": 8.28}}, "before the top": {"distances_Å": {"M–X": 1.74, "M–Y": 1.92, "Y–H": 1.02, "X–H": 2.31}, "Bader_charges": {"M": 3.26, "X": -1.62, "Y": -1.39, "H": 0.48}, "Y's_neighbours_Å": "H 1.02, H 1.03, H 1.03, Si 1.92", "gap_at_Γ_eV": {"r²SCAN+rVV10": 5.76, "PBE0-D3(BJ)": 7.81}}, "top": {"distances_Å": {"M–X": 2.39, "M–Y": 1.82, "Y–H": 1.07, "X–H": 1.58}, "Bader_charges": {"M": 3.23, "X": -1.55, "Y": -1.53, "H": 0.57}, "gap_at_Γ_eV": {"r²SCAN+rVV10": 4.97, "PBE0-D3(BJ)": 6.97}}, "products": {"distances_Å": {"M–X": 2.99, "M–Y": 1.72, "Y–H": 1.71, "X–H": 1.0}, "Bader_charges": {"M": 3.23, "X": -1.48, "Y": -1.63, "H": 0.65}, "Y's_neighbours_Å": "H 1.02, H 1.02, Si 1.72", "gap_at_Γ_eV": {"r²SCAN+rVV10": 5.74, "PBE0-D3(BJ)": 7.66}}, "atoms_about_M_at_the_top_Å": "Si(M) 0.00 0.00 0.00; O -0.93 -0.22 -1.29; O 0.50 1.49 0.35; O 1.40 -0.76 -0.37; N(Y) -0.52 -1.07 1.37; H(H) -1.41 -0.53 1.64; O(X) -1.97 0.83 1.07; H -0.72 -2.03 1.04; H 0.17 -1.12 2.13; Si 1.97 2.15 0.57; B -2.26 1.83 1.87; O -3.33 -0.98 -0.47; O -2.58 3.11 1.43; O -2.31 1.73 3.28; Si -4.55 -0.18 0.21; O -4.54 1.42 -0.10; O -4.59 -0.37 1.81", "rates": {"25 °C": {"log10_prefactor_per_s": 13.2, "log10_rate_once_there_per_s": 3.4, "log10_rate_at_1_bar_per_s": -1.1, "its_range_over_the_methods": [-5.5, -1.1], "free_energy_of_reaction_eV": 0.21}, "400 °C": {"log10_prefactor_per_s": 12.7, "log10_rate_once_there_per_s": 8.4, "log10_rate_at_1_bar_per_s": 2.0, "its_range_over_the_methods": [0.1, 2.0], "free_energy_of_reaction_eV": 0.84}, "900 °C": {"log10_prefactor_per_s": 12.6, "log10_rate_once_there_per_s": 10.1, "log10_rate_at_1_bar_per_s": 3.2, "its_range_over_the_methods": [2.1, 3.2], "free_energy_of_reaction_eV": 1.63}}}}, {"cell": 3, "atoms_M_and_X": [29, 90], "chosen_for": "being typical", "outcome": "The path has one saddle. The barrier counts from another minimum of the molecule's, which lies 0.03 eV under the path's start.", "over_the_free_gas_and_the_bare_film_eV": {"before the top": {"r²SCAN+rVV10": -0.4, "r²SCAN": -0.2, "rev-vdW-DF2": -0.38, "PBE0-D3(BJ)": -0.37}, "top": {"r²SCAN+rVV10": 1.52, "r²SCAN": 1.79, "rev-vdW-DF2": 1.46, "PBE0-D3(BJ)": 1.59}, "products": {"r²SCAN+rVV10": 0.74, "r²SCAN": 1.03, "rev-vdW-DF2": 0.8, "PBE0-D3(BJ)": 0.81}}, "barrier_eV": {"r²SCAN+rVV10": 1.91, "r²SCAN": 1.99, "rev-vdW-DF2": 1.84, "PBE0-D3(BJ)": 1.96}, "r²SCAN+rVV10": {"zero-point_energies_to_add_eV": {"before the top": 0.03, "top": 0.0, "products": 0.08}, "top's_imaginary_wavenumber_with_the_rest_of_the_film_held_per_cm": 714, "bare_film": {"M's_neighbours_Å": "O 1.60, O 1.61, O 1.61, O 1.61", "X's_neighbours_Å": "Si 1.61, Si 1.61", "angles_at_X_from_M_degrees": [144], "distances_Å": {"M–X": 1.61}, "Bader_charges": {"M": 3.28, "X": -1.63}, "gap_at_Γ_eV": {"r²SCAN+rVV10": 6.21, "PBE0-D3(BJ)": 8.28}}, "before the top": {"distances_Å": {"M–X": 1.61, "M–Y": 3.27, "Y–H": 1.02, "X–H": 3.29}, "Bader_charges": {"M": 3.28, "X": -1.63, "Y": -1.17, "H": 0.4}, "Y's_neighbours_Å": "H 1.02, H 1.02, H 1.02", "gap_at_Γ_eV": {"r²SCAN+rVV10": 4.93, "PBE0-D3(BJ)": 6.87}}, "top": {"distances_Å": {"M–X": 2.26, "M–Y": 1.81, "Y–H": 1.21, "X–H": 1.26}, "Bader_charges": {"M": 3.24, "X": -1.51, "Y": -1.52, "H": 0.57}, "gap_at_Γ_eV": {"r²SCAN+rVV10": 5.59, "PBE0-D3(BJ)": 7.52}}, "products": {"distances_Å": {"M–X": 2.53, "M–Y": 1.68, "Y–H": 3.07, "X–H": 0.97}, "Bader_charges": {"M": 3.24, "X": -1.45, "Y": -1.67, "H": 0.66}, "Y's_neighbours_Å": "H 1.01, H 1.01, Si 1.68", "gap_at_Γ_eV": {"r²SCAN+rVV10": 5.06, "PBE0-D3(BJ)": 6.94}}, "atoms_about_M_at_the_top_Å": "Si(M) 0.00 0.00 0.00; O 0.09 -1.33 -0.88; O 0.39 -0.28 1.54; O 1.21 0.90 -0.65; N(Y) -1.29 1.27 -0.11; H(H) -2.07 0.34 -0.07; O(X) -2.07 -0.86 0.31; H -1.37 1.77 0.78; H -1.21 1.96 -0.85; Si 1.72 -0.81 2.28; Si -3.23 -1.03 1.37; O -2.66 -1.20 2.88; O -4.15 0.33 1.30; O -4.18 -2.32 1.03", "rates": {"25 °C": {"log10_prefactor_per_s": 11.0, "log10_rate_once_there_per_s": -21.4, "log10_rate_at_1_bar_per_s": -21.5, "its_range_over_the_methods": [-25.1, -20.2], "free_energy_of_reaction_eV": 1.28}, "400 °C": {"log10_prefactor_per_s": 10.1, "log10_rate_once_there_per_s": -4.2, "log10_rate_at_1_bar_per_s": -6.5, "its_range_over_the_methods": [-8.5, -6.0], "free_energy_of_reaction_eV": 1.86}, "900 °C": {"log10_prefactor_per_s": 9.9, "log10_rate_once_there_per_s": 1.6, "log10_rate_at_1_bar_per_s": -1.4, "its_range_over_the_methods": [-2.6, -1.2], "free_energy_of_reaction_eV": 2.58}}}}], "run_times": ["r²SCAN+rVV10 relaxation of the film alone, in VASP, 3 runs (110 atoms): 258 to 313 s each on 16 vCPUs (AMD EPYC).", "a search for the reaction's paths with the learned potential PET-MAD and D3(BJ), 3 runs (114 atoms): 3,598 to 8,359 s each on 8 vCPUs (AMD EPYC, Intel Xeon).", "r²SCAN+rVV10 search for the saddle and its two sides, in VASP, with the learned potential PET-MAD choosing the steps, 5 runs (114 atoms): 1,328 to 3,451 s each on 16 vCPUs (AMD EPYC).", "r²SCAN+rVV10 relaxation of the products, in VASP, with the learned potential PET-MAD choosing the steps, 5 runs (114 atoms): 249 to 303 s each on 16 vCPUs (AMD EPYC, Intel Xeon).", "single points in r²SCAN+rVV10, then rev-vdW-DF2, then r²SCAN, then PBE0-D3(BJ), in VASP, 19 runs (4 to 114 atoms): 165 to 1,857 s each on 16 vCPUs (AMD EPYC, Intel Xeon).", "r²SCAN+rVV10 vibrations of the reacting atoms, by finite differences, in VASP, 20 runs (110 to 114 atoms): 570 to 2,955 s each on 16 vCPUs (AMD EPYC, Intel Xeon).", "r²SCAN+rVV10 single points with no spin, opposed spins and as a triplet, in VASP, 10 runs (114 atoms): 456 to 2,432 s each on 16 vCPUs (AMD EPYC, Intel Xeon).", "r²SCAN+rVV10 relaxation of the film once the gas is taken out, in VASP, with the learned potential PET-MAD choosing the steps, 5 runs (110 atoms): 251 to 481 s each on 16 vCPUs (AMD EPYC).", "r²SCAN+rVV10 relaxation and vibrations of the free gas, in VASP (4 atoms): 650 s on 16 vCPUs (Intel Xeon)."]}